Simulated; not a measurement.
{"formula": "V12MoSi3", "space_group": "Pmmm", "property": "plasma frequency and Fermi velocity", "method": {"name": "r²SCAN", "program": "The DFT code and BoltzTraP2 26.3.1", "known_error": "In our tests on 28 metals, its plasma frequencies missed the measured ones by 13% in the median and were mostly too high, most of all in the magnets Fe and FeSn, at 1.7 and 2.6 times the measured."}, "notes": ["BoltzTraP2 interpolated the bands from 3172 irreducible k-points. The sums over the Fermi surface are at 300 K, without spin–orbit coupling. The plasma frequency is Drude's, unscreened. All electrons are taken to have one mean free path λ, which isn't calculated. Correlations that make electrons heavier are left out."], "structure": {"cell": {"a": 4.68, "b": 4.741, "c": 9.423}, "sites": [["V", "2i", 0.2491, 0, 0], ["V", "2j", 0.2561, 0, 0.5], ["V", "2r", 0, 0.5, 0.1272], ["V", "2r", 0, 0.5, 0.3735], ["V", "4v", 0.5, 0.2513, 0.2549], ["Mo", "1f", 0.5, 0.5, 0], ["Si", "1h", 0.5, 0.5, 0.5], ["Si", "2q", 0, 0, 0.2524]], "relaxed_in": "r²SCAN", "starting_structure": "a calculated one, made by putting other elements into a structure from the Materials Project or the Crystallography Open Database and relaxing it with the learned potential PET-OMat"}, "values": {"plasma_frequency_eV": 2.02, "rms_fermi_velocity_1e5_m_per_s": 1.53, "resistivity_times_mean_free_path_1e-16_ohm_m2": 19.9, "lowest_plasma_frequency_eV": 1.97, "highest_plasma_frequency_eV": 2.08, "resistivity_times_mean_free_path_along_best_axis_1e-16_ohm_m2": 18.7, "resistivity_times_mean_free_path_along_worst_axis_1e-16_ohm_m2": 20.7}, "ground_state": {"method": "r²SCAN", "program": "dft", "energy_above_hull_meV_per_atom": 25, "magnetic_order": "none"}, "notes_on_the_results": {"notes": ["The plasma frequency is 2.08 eV along c, 1.99 along b and 1.97 along a, with a root mean square of 2.02. On their own k-mesh, these sums have 0.87 states per eV and atom at the Fermi level.", "The resistivity times λ is 18.7 × 10⁻¹⁶ Ω m² along c, 20.6 along b and 20.7 along a, with a harmonic mean of 19.9."]}, "run_times": {"this_property": ["r²SCAN single point with band energies, 13 runs (16 atoms, 216 k-points): from 12 s (bands at 80 k-points) to 36 s (bands at 793 k-points) on 16 vCPUs (AMD EPYC), summing to 6.0 min.", "BoltzTraP2, band interpolation and Boltzmann transport, 4 runs (16 atoms, 16 bands): from 3 s (80 irreducible k-points) to 10 s (1,160 irreducible k-points) on 4 vCPUs (Intel Xeon), summing to 21 s.", "BoltzTraP2, band interpolation and Boltzmann transport (16 atoms, 16 bands, 3,172 irreducible k-points): 47 s on 32 vCPUs (AMD EPYC).", "Together these used 2.0 vCPU-hours."]}}